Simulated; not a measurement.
{"material": "amorphous Zr₉₁Hf₉ oxide", "family": "optical oxide films and glasses", "design": {"base": "Zr", "second": "Hf", "second_percent": 9, "third": null, "third_percent": 0, "fourth": null, "fourth_percent": 0}, "nominal_atomic_percent": {"Hf": 3.0, "O": 66.67, "Zr": 30.33}, "method": "One cell of this glass, which learned potentials quenched from the melt and DFT then relaxed. One cell's values scatter about the glass's. Springs kept the hot anions from pairing. So fast a quench leaves more disorder than a real glass has, and the composition may really crystallise or unmix. VASP then calculated the cells in r²SCAN+rVV10 at one k-point, without spin. A cell counts as relaxed if no force is over 0.15 eV/Å. A learned potential proposes how the ions follow a strain or a field, and directions in which it slides are pinned. That can leave one cell's modulus a fifth too high. The moduli are Voigt's averages, an upper bound. Neighbours are counted within 1.32 times the cation's usual distance to its three nearest anions, and their means are over the cations. The mean bond length averages each kind of bond's median. The formation energy is from the elements' crystals and molecules, whose runs had their own cutoff and k-meshes, with no correction. The electrons' responses are plain r²SCAN's. The spectrum is of independent electrons on a finer mesh, with the empty bands raised by HSE06's shift. Tauc's line is fitted where α is 30,000 to 200,000 per cm, and no gap is given where it ends well below the cells' lowest transitions. The index is at 633 nm, from ε∞ in a finite field, with that spectrum's dispersion.", "check_against_measurements": {"summary": "Against measurements on dense films and bulk glasses of oxides and oxynitrides, this method's mean error, and its root-mean-square error in a change, were: density 1% low and 5% (45 cases); Young's modulus 18% low and 21% (29 cases); index 1% high and 3% (34 cases); dielectric constant κ 3% low and 37% (76 cases); Tauc gap 13% low and 23% (31 cases, and 1 with no value). Over amorphous materials of all sorts, they were 1% high and 2% for 50 bond lengths, and 1% high and 13% for 53 coordination numbers. No formation energy or thermal conductivity was compared.", "properties": {"density": {"bar": "met", "least_change_taken_as_resolved": "12%"}, "Young's modulus": {"bar": "missed, with an error in a change of 21% (23% among films), against a bar of 11% and 64% for predicting no change", "least_change_taken_as_resolved": "26%"}, "refractive index": {"bar": "missed, with an error in a change of 4.1% among films, against a bar of 3.5% and 19% for predicting no change", "least_change_taken_as_resolved": "7%"}, "dielectric constant κ": {"bar": "missed, with an error in a change of 37% (45% among films), against a bar of 15% and 90% for predicting no change", "least_change_taken_as_resolved": "57%"}, "Tauc gap": {"bar": "missed, with an error in a change of 23%, against a bar of 9% and 39% for predicting no change", "least_change_taken_as_resolved": "26%"}, "mean bond length": {"bar": "missed, with an error in a change of 2.7% among films, against a bar of 2% and 22% for predicting no change", "least_change_taken_as_resolved": "4%"}, "mean coordination number": {"bar": "missed, with an error in a change of 13% (15% among films), against a bar of 10% and 69% for predicting no change", "least_change_taken_as_resolved": "17%"}}}, "known_limit": "In the comparison with measurements, five of nine films with much La or Zr had a calculated κ of 1.6 to 1.8 times the measured one, though two of LaLuO₃ had a third too little. So a rise in κ that comes from adding either may not be real.", "atoms_in_the_cell": {"Hf": 3, "O": 66, "Zr": 30}, "density_g_per_cm3": 5.721, "youngs_modulus_gpa": 142.388, "mean_coordination": 6.152, "mean_bond_length_angstrom": 2.11, "formation_energy_ev_per_atom": -3.651, "bulk_modulus_gpa": 122.861, "shear_modulus_gpa": 54.478, "failures": [], "structure_from_the_learned_potential": {"cubic_cell_side_angstrom": 10.808, "positions_angstrom": {"Hf": [[5.624, 8.093, 6.253], [2.405, 0.32, 3.123], [2.195, 8.436, 5.182]], "O": [[5.921, 1.906, 6.072], [1.107, 1.259, 8.953], [10.134, 8.493, 5.163], [9.571, 6.248, 10.127], [4.4, 7.2, 7.654], [8.311, 10.782, 5.992], [8.86, 6.388, 4.639], [6.83, 5.697, 10.429], [1.714, 6.577, 9.37], [9.822, 1.808, 4.554], [2.324, 2.1, 4.329], [6.713, 10.727, 8.959], [1.509, 4.727, 6.142], [7.339, 8.206, 7.344], [6.866, 8.212, 10.225], [9.022, 0.777, 9.095], [0.325, 3.949, 9.183], [6.381, 8.971, 4.352], [0.419, 0.029, 3.025], [4.223, 4.336, 5.354], [1.603, 7.425, 1.188], [4.45, 0.519, 3.742], [5.316, 9.968, 6.717], [5.483, 9.028, 1.558], [8.775, 10.085, 3.317], [8.795, 3.792, 1.726], [6.344, 6.218, 5.301], [8.241, 1.406, 1.174], [0.415, 4.116, 3.301], [9.946, 4.494, 5.433], [8.505, 3.011, 6.99], [3.911, 0.015, 9.282], [9.448, 8.428, 8.899], [5.062, 3.252, 3.146], [3.386, 1.454, 6.731], [4.005, 8.252, 10.37], [4.035, 5.057, 10.775], [5.948, 2.484, 8.85], [2.737, 9.358, 7.012], [9.978, 9.266, 0.701], [9.218, 6.148, 7.303], [3.782, 4.588, 8.217], [7.916, 7.621, 2.215], [5.975, 0.494, 0.761], [7.0, 1.366, 3.519], [3.1, 2.753, 10.257], [10.164, 5.954, 1.88], [1.262, 4.556, 0.677], [2.954, 9.095, 3.431], [6.592, 5.232, 2.438], [4.646, 6.895, 2.335], [8.738, 3.223, 9.864], [1.657, 7.153, 6.798], [0.48, 2.018, 6.72], [5.919, 3.188, 0.543], [2.792, 10.261, 1.192], [1.163, 6.848, 4.208], [1.345, 9.295, 9.493], [6.779, 5.303, 7.94], [10.542, 10.338, 7.09], [2.792, 1.846, 1.772], [7.671, 3.777, 4.363], [3.167, 4.867, 2.726], [3.881, 7.159, 5.135], [0.368, 1.278, 0.6], [1.537, 10.46, 5.155]], "Zr": [[1.354, 5.767, 2.422], [10.74, 6.357, 5.938], [1.661, 0.276, 7.311], [10.117, 2.381, 8.407], [9.326, 4.842, 3.366], [6.403, 6.991, 1.179], [7.916, 6.862, 8.956], [8.648, 9.942, 7.884], [8.269, 8.256, 4.011], [2.807, 8.15, 8.688], [3.275, 5.655, 6.568], [7.888, 5.017, 6.227], [5.076, 0.833, 7.722], [0.066, 7.983, 10.375], [5.055, 5.477, 3.754], [0.719, 3.112, 5.084], [7.913, 1.885, 5.386], [2.2, 0.966, 10.669], [3.344, 8.333, 1.548], [7.356, 1.619, 10.158], [6.056, 10.492, 2.927], [5.546, 4.401, 9.451], [9.842, 0.2, 1.556], [7.002, 3.015, 2.278], [5.483, 9.759, 10.368], [2.237, 4.604, 9.657], [9.997, 4.502, 0.162], [3.856, 3.478, 1.36], [10.245, 10.551, 4.922], [4.275, 2.301, 4.955]]}}, "structure_relaxed_by_dft": {"cubic_cell_side_angstrom": 10.79, "positions_angstrom": {"Hf": [[5.626, 8.08, 6.221], [2.418, 0.292, 3.119], [2.121, 8.401, 5.172]], "O": [[5.915, 1.917, 6.089], [1.112, 1.34, 8.861], [10.183, 8.721, 4.856], [9.575, 6.252, 10.159], [4.422, 7.155, 7.643], [8.381, 0.046, 5.981], [8.893, 6.448, 4.754], [6.842, 5.677, 10.44], [1.694, 6.57, 9.4], [9.719, 1.869, 4.366], [2.326, 2.09, 4.296], [6.71, 10.707, 8.931], [1.488, 4.599, 6.236], [7.37, 8.177, 7.306], [6.862, 8.197, 10.223], [9.023, 0.786, 9.038], [0.309, 3.97, 9.125], [6.412, 8.913, 4.37], [0.39, 0.082, 3.076], [4.184, 4.278, 5.332], [1.609, 7.413, 1.209], [4.449, 0.463, 3.714], [5.334, 9.947, 6.726], [5.492, 9.003, 1.563], [8.369, 10.147, 3.044], [8.771, 3.866, 1.741], [6.292, 6.175, 5.328], [8.217, 1.518, 1.18], [0.384, 4.099, 3.282], [9.92, 4.44, 5.423], [8.48, 3.034, 6.974], [3.887, 0.023, 9.263], [9.403, 8.442, 8.986], [5.017, 3.264, 3.115], [3.375, 1.406, 6.706], [4.019, 8.223, 10.352], [4.024, 5.055, 10.763], [5.947, 2.483, 8.839], [2.764, 9.259, 6.987], [10.044, 9.322, 0.772], [9.24, 6.105, 7.368], [3.776, 4.584, 8.213], [7.952, 7.479, 2.256], [6.027, 0.474, 0.742], [6.883, 1.474, 3.552], [3.072, 2.751, 10.228], [10.166, 5.976, 1.897], [1.267, 4.543, 0.684], [2.853, 9.023, 3.415], [6.548, 5.208, 2.421], [4.639, 6.886, 2.353], [8.743, 3.213, 9.834], [1.68, 7.076, 6.827], [0.31, 1.72, 6.5], [5.88, 3.176, 0.525], [2.777, 10.237, 1.181], [1.109, 6.75, 4.286], [1.386, 9.316, 9.467], [6.767, 5.304, 7.954], [10.587, 10.093, 7.127], [2.766, 1.824, 1.746], [7.62, 3.856, 4.384], [3.138, 4.865, 2.742], [3.848, 7.14, 5.127], [0.33, 1.341, 0.557], [1.632, 10.455, 5.18]], "Zr": [[1.345, 5.771, 2.438], [10.777, 6.196, 6.038], [1.707, 0.192, 7.331], [10.081, 2.395, 8.352], [9.283, 4.917, 3.384], [6.402, 6.972, 1.201], [7.929, 6.842, 8.984], [8.643, 9.897, 7.861], [8.339, 8.313, 3.976], [2.826, 8.082, 8.678], [3.302, 5.617, 6.544], [7.859, 5.044, 6.239], [5.075, 0.845, 7.71], [0.085, 8.012, 10.399], [5.028, 5.456, 3.759], [0.713, 3.083, 5.02], [7.877, 1.936, 5.342], [2.166, 0.961, 10.637], [3.357, 8.322, 1.548], [7.351, 1.618, 10.124], [6.215, 10.451, 2.887], [5.54, 4.404, 9.449], [9.809, 0.292, 1.605], [6.975, 3.057, 2.249], [5.486, 9.74, 10.344], [2.214, 4.58, 9.627], [9.99, 4.489, 0.18], [3.809, 3.48, 1.358], [10.343, 10.737, 5.058], [4.303, 2.224, 4.887]]}}, "run_times": ["melt and quench on the learned potential PET-MAD-S 1.6 (with VASP's single points, to correct its pressure), 6 runs (99 atoms): 3,370 to 7,354 s each on 4 vCPUs (AMD EPYC, Intel Xeon).", "r²SCAN+rVV10 relaxation in VASP, 6 runs (99 atoms): 320 to 938 s each on 16 vCPUs (AMD EPYC, Intel Xeon).", "r²SCAN response to a field in VASP, 4 runs (99 atoms): 1,298 to 2,286 s each on 16 vCPUs (AMD EPYC, Intel Xeon).", "r²SCAN+rVV10 force constants in VASP, 4 runs (99 atoms): 503 to 773 s each on 16 vCPUs (AMD EPYC).", "r²SCAN+rVV10 elastic constants in VASP, 6 runs (99 atoms): 793 to 1,262 s each on 16 vCPUs (AMD EPYC, Intel Xeon).", "HSE06 levels in VASP, 4 runs (99 atoms): 181 to 412 s each on 16 vCPUs (AMD EPYC, Intel Xeon).", "r²SCAN optical spectrum in VASP, 4 runs (99 atoms): 625 to 1,554 s each on 16 vCPUs (AMD EPYC, Intel Xeon)."]}